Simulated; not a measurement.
{"formula": "Ag2CO3", "space_group": "P2_1/m", "property": "point defect", "of": {"defect": "Sr on Ag's site"}, "method": {"name": "r²SCAN supercell at one k-point, searched from several starting structures in PBEsol, corrected for its size, and set against HSE06's band edges", "program": "VASP 6.6.1, with our DFT code for the band edges and the permittivity, and pydefect 0.10.1 for the correction"}, "notes": ["Charges from +1 to −1 were calculated, in a supercell of 72 atoms whose images lie 9.8 Å apart. There, at one mean-value k-point, away from Γ, VASP relaxed ten defect structures with PBEsol, and then, with r²SCAN, the best at each charge that the defect held. A relaxation stops, often at its first step in the second functional, once it is predicted to gain under 4 meV more in the first or 8 meV in the second, and that gain is counted. One that runs out of steps may have up to 50 meV left. The size correction (after Kumagai and Oba) uses a static permittivity taken as 8.9 to 16.7 by axis. In our DFT code's perturbation theory with r²SCAN a polar vibration is too near zero in frequency to fix the permittivity, and that vibration is taken as real and very soft.", "Only the nearest neighbours are listed, so longer bonds may be left out.", "The remaining notes are on the crystal's structure and ground state.", "r²SCAN puts Cu's and Ag's filled d levels too high, so such a compound's gap is typically 0.8 to 1.5 eV too narrow, and can close."], "caution": "Some of these results are doubtful; see the notes after them.", "structure": {"cell": {"a": 3.182, "b": 9.643, "c": 4.901, "beta": 93.57}, "sites": [["Ag", "4f", 0.2359, 0.0716, 0.2007], ["C", "2e", 0.7958, 0.25, 0.715], ["O", "2e", 0.9721, 0.25, 0.9607], ["O", "4f", 0.2915, 0.6348, 0.4066]], "relaxed_in": "r²SCAN", "starting_structure": "a measured one from the Crystallography Open Database"}, "values": {"stable_charges": null, "transition_levels": null, "formation_energy_with_fermi_level_at_valence_band_top_eV": null, "formation_energy_with_fermi_level_in_mid_gap_eV": null}, "ground_state": {"method": "r²SCAN", "program": "our DFT code", "energy_above_hull_meV_per_atom": 0, "magnetic_order": "none"}, "notes_on_the_results": {"notes": ["The band edges are HSE06's, by our DFT code, 1.9 eV apart. Aligned by the mean electrostatic potential, HSE06's valence-band top lies 0.78 eV below r²SCAN's, and its conduction-band bottom 0.30 eV above r²SCAN's, whose gap is 0.80 eV with the supercell's settings. Unless it is said below, a deep level stays put while those edges move, so its depth changes by that edge's shift.", "The defect's levels aren't settled, since at a charge of −1 the whole cell rearranged. Started from the same rearrangement, the perfect supercell gains nothing that matters in PBEsol, so the rearrangement is the defect's own, and reaches too far for this cell.", "The study goes on without counting those runs of the defect, so none of the numbers below is settled. That leaves no calculated state at a charge of −1, though one there may be stable. It may lie far lower, so any formation energy below may be far too high, and any charge beyond those that were calculated is a guess. As the Fermi level rises through the gap, the defect's charge goes from +1 to 0. (+1/0) is shallow: no deeper state of its electron was found, and a hydrogen-like model with a calculated band mass of 0.74 free-electron masses binds it by roughly 0.072 eV.", "At a charge of +1, it has 5 O at 2.38 to 2.65 Å, where Ag had 4 O at 2.22 to 2.70 Å, and lies 0.4 Å off the site.", "Formation energy, not settled: 2.00 eV with the Fermi level in mid-gap (1.06 eV at the valence-band top and 2.87 eV at the conduction-band bottom), with chemical potentials, counted from the elements at 0 K, of −7.22 eV for Sr and 0.00 eV for Ag, in equilibrium with elemental Ag, solid CO₂ from the Materials Project and solid SrCO₃ from the Materials Project. By these energies the crystal can't form from O₂ at 1000 K and 1 bar (−1.10 eV for O), so the growth that needs the least of that gas is taken, whether or not it is the best.", "At a charge of −1 at least one starting structure didn't settle, or rearranged the whole cell, and is left out.", "These further numbers aren't settled. A state at a charge of −1 isn't counted, since the whole cell rearranged. If it is counted, then by r²SCAN's own states, at +1 and −1, (+1/−1) lies 0.13 eV below the conduction-band bottom."], "on_the_method": {"known_error": "Twenty donors' levels were 0.15 eV from measured ones on average, but the seven deeper than 0.1 eV were 0.4 off and the worst 1.4; formation energies were 0.5 eV off for Schottky and Frenkel pairs, nearly all in halides, and a like calculation of neutral oxygen vacancies was 0.8 eV off."}}, "run_times": {"this_property": ["Our DFT code, r²SCAN single point (12 atoms, 56 k-points): 8 s on 4 vCPUs (Intel Xeon 6975P-C).", "Our DFT code, HSE06 single point with band energies (12 atoms, 108 k-points, bands at 5 k-points): 65 s on 16 vCPUs (AMD EPYC).", "Our DFT code, r²SCAN single point with band energies (12 atoms, 135 k-points, bands at 4 k-points): 7 s on 4 vCPUs (Intel Xeon).", "Our DFT code, r²SCAN DFPT Γ-point phonons, permittivity and Born charges with their ground state (12 atoms, 96 k-points, further k-points of its own for the field's response): 5.8 min on 4 vCPUs (Intel Xeon Platinum 8375C).", "Our DFT code, r²SCAN DFPT Γ-point phonons with their ground state (12 atoms, 432 k-points): 5 s on one H100 GPU.", "pydefect, finite-size charge corrections, 10 runs: 2 to 3 s each on 4 vCPUs (AMD EPYC), summing to 28 s.", "Its runs, timed or not, include those on the perfect crystal, and any on an element, but not those behind its hull of competing phases."]}}